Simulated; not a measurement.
{"formula": "Sc3S2", "space_group": "R-3c", "property": "electric field gradients and quadrupole couplings", "method": {"name": "r²SCAN", "program": "dft", "known_error": "In our tests on 74 crystals, 83 quadrupole couplings of various elements lay typically 10% from the measured ones, and within 25% four times in five, though small ones can be far off."}, "notes": ["The gradients are for atoms at rest. Vzz is the tensor's principal value of largest size. A coupling is the size of eQVzz/h, for the isotope's tabulated quadrupole moment Q (Stone, IAEA, INDC(NDS)-0833, 2021)."], "caution": "Some of these results are doubtful; see the notes after them.", "structure": {"cell": {"a": 6.229, "c": 17.771}, "sites": [["Sc", "18e", 0.3245, 0, 0.25], ["S", "12c", 0, 0, 0.1603]], "relaxed_in": "r²SCAN", "starting_structure": "a calculated one from the Alexandria database"}, "values": {"sites": {"Sc": {"Vzz_1e21_V_per_m2": -2.01, "asymmetry": 0.99, "isotope": "45Sc", "quadrupole_coupling_size_MHz": 10.7, "highest_NQR_line_MHz": 2.06}, "S": {"Vzz_1e21_V_per_m2": -1.16, "asymmetry": 0.0, "isotope": "33S", "quadrupole_coupling_size_MHz": 1.94, "highest_NQR_line_MHz": 0.97}}}, "ground_state": {"method": "r²SCAN", "program": "dft", "energy_above_hull_meV_per_atom": 97, "magnetic_order": "none"}, "notes_on_the_results": {"notes": ["At S, a coarser mesh of k-points may change the gradient by up to a quarter, or by 0.04 × 10²¹ V/m² where it is small.", "Where the asymmetry is near 1, Vzz's sign and axis say little.", "The remaining notes are on the crystal's structure and ground state.", "Another structure of this formula, one from Alexandria in space group R-3m, lies 88 meV per atom below the crystal."]}, "run_times": {"this_property": ["r²SCAN single point with electric field gradients, 2 runs (10 atoms): 7 s (1,024 k-points) and 11 s (13×13×13 k-mesh) on 16 vCPUs (AMD EPYC)."]}}